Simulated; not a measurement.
{"material": "amorphous Ca₂Nb₂O₇ on Si", "family": "amorphous insulators on silicon, germanium and other cubic channels", "design": {"channel": "Si", "host": "Ca", "guest": "Nb", "share": 0.5, "nitrogen": 0}, "what": "one periodic stack of amorphous Ca₂Nb₂O₇ and Si(001), with two interfaces", "formula": "Ca20Nb20O86Si88", "method": "A stack is periodic, with two abrupt interfaces on Si(001), and has no native oxide, interlayer, hydrogen or fixed charge. The insulator has just enough extra anions to take the electrons of the faces' cut bonds. The insulator was melted and quenched between the faces by the learned potential PET-MAD, with every mass set to 25 u, under restraints that keep the channel whole, its back bonds free of anions, the anions apart and the film unpolarised. Then r²SCAN relaxed it for up to about eight steps at one k-point, with the channel's inner planes held, and lined up the two sides by the potentials at their atoms. The insulator's edges are medians over 6 cells of the glass alone, which PET-MAD quenched and r²SCAN relaxed. They are from PBE0 with 1/ε∞ of exact exchange, in one snapshot of PET-MAD's zero-point and 300 K vibrations. The channel's edges are HSE06's at r²SCAN's lattice, with the valence edge raised as spin–orbit coupling raises r²SCAN's. The code is our DFT code, but for the channel's lattice and spin–orbit shift and the glass's ε∞, which are VASP's.", "check_against_measurements": {"summary": "This method failed its check, against internal photoemission from one group on 12 channels and photoemission from seven groups on silicon. Between channels, a change in the insulator's conduction edge over the channel's valence edge was 0.68 eV off (root mean square), where 0.5 was allowed and predicting no change gives 0.70. A change of insulator was 0.69 eV off for electrons, against 0.64, and 0.87 for holes, against 0.92. Without silica, both were about twice as far off as predicting no change. Against internal photoemission, the conduction edges of insulators other than silica lay 0.5 eV too low on silicon, on average, and 0.5 eV too high on germanium. Barriers for holes were 0.7 eV too high on average, and Al₂O₃'s and HfO₂'s on silicon 0.9 to 2.3 eV too high. Nine of the alloy channels weren't compared, SiGe among them. The channel's gap, which the barrier for electrons subtracts, is unchecked, as are the density, the permittivity and the bonds.", "properties": {}}, "caveats": ["The potential feels no long-range field, and it sets where the ions near the interface end up, and so the interface's dipole. Melting eight pairs again in r²SCAN moved their mean barriers by up to 0.7 eV, and the standard errors leave that out.", "A stack has a gap if r²SCAN gives it over 0.3 eV at its one k-point. The others are averaged in, and the mean is unsound if they are the majority.", "By our own rule, a cell is partly crystallised if its cations' strongest Bragg peak is over half a perfect crystal's. Glassy ones have 0.15 to 0.4 of it, and some lie between.", "The hybrid's gaps of these glasses can miss those of real films by about 2 eV either way. Silica's is 9.9 eV against a measured 8.9 (Afanas'ev and Stesmans, 2000)."], "this_stack": {"electron_barrier_ev": 0.436, "hole_barrier_ev": 4.449, "r2scan_gap_at_one_k_point_ev": 0.24}, "mean_of_all_stacks": {"electron_barrier_ev": 1.022, "hole_barrier_ev": 3.863, "percent_with_a_gap": 80.0}, "partly_crystallised": false, "strongest_bragg_peak_of_the_cations": 0.27, "mean_atom_of_the_channel_faces": {"bonds_to_insulator_anions": 2.0, "bonds_to_insulator_cations": 0.0, "bonds_along_the_face": 0.0, "share_with_under_four_bonds": 0.0}, "largest_force_left_ev_angstrom": 0.095, "quench_ps": 14.4, "structure_from_learned_potential": {"lattice_angstrom": [[10.88, 0.0, 0.0], [0.0, 10.88, 0.0], [0.0, 0.0, 32.117]], "sites_fractional": [["Si", 0.0232, 0.0116, 0.4249], ["Si", 0.2238, 0.2347, 0.4322], ["Si", 0.0105, 0.5386, 0.4275], ["Si", 0.2258, 0.7365, 0.4195], ["Si", 0.5216, 0.0149, 0.4315], ["Si", 0.7249, 0.2291, 0.4272], ["Si", 0.5258, 0.5139, 0.4242], ["Si", 0.7308, 0.7317, 0.4197], ["Si", 0.1192, 0.3792, 0.3881], ["Si", 0.3728, 0.1263, 0.3886], ["Si", 0.1251, 0.8796, 0.3779], ["Si", 0.3753, 0.6207, 0.3836], ["Si", 0.6253, 0.3699, 0.3809], ["Si", 0.8722, 0.1216, 0.3854], ["Si", 0.6188, 0.8783, 0.3825], ["Si", 0.8753, 0.6275, 0.3785], ["Si", 0.9971, 0.252, 0.3422], ["Si", 0.2567, 0.005, 0.3398], ["Si", 0.9994, 0.7528, 0.3372], ["Si", 0.2476, 0.4957, 0.3413], ["Si", 0.4947, 0.2465, 0.3407], ["Si", 0.7504, 0.9991, 0.3402], ["Si", 0.4961, 0.7502, 0.3399], ["Si", 0.7503, 0.4965, 0.3384], ["Si", 0.125, 0.125, 0.2964], ["Si", 0.375, 0.375, 0.2964], ["Si", 0.125, 0.625, 0.2964], ["Si", 0.375, 0.875, 0.2964], ["Si", 0.625, 0.125, 0.2964], ["Si", 0.875, 0.375, 0.2964], ["Si", 0.625, 0.625, 0.2964], ["Si", 0.875, 0.875, 0.2964], ["Si", 0.0, 0.0, 0.2541], ["Si", 0.25, 0.25, 0.2541], ["Si", 0.0, 0.5, 0.2541], ["Si", 0.25, 0.75, 0.2541], ["Si", 0.5, 0.0, 0.2541], ["Si", 0.75, 0.25, 0.2541], ["Si", 0.5, 0.5, 0.2541], ["Si", 0.75, 0.75, 0.2541], ["Si", 0.125, 0.375, 0.2117], ["Si", 0.375, 0.125, 0.2117], ["Si", 0.125, 0.875, 0.2117], ["Si", 0.375, 0.625, 0.2117], ["Si", 0.625, 0.375, 0.2117], ["Si", 0.875, 0.125, 0.2117], ["Si", 0.625, 0.875, 0.2117], ["Si", 0.875, 0.625, 0.2117], ["Si", 0.0, 0.25, 0.1694], ["Si", 0.25, 0.0, 0.1694], ["Si", 0.0, 0.75, 0.1694], ["Si", 0.25, 0.5, 0.1694], ["Si", 0.5, 0.25, 0.1694], ["Si", 0.75, 0.0, 0.1694], ["Si", 0.5, 0.75, 0.1694], ["Si", 0.75, 0.5, 0.1694], ["Si", 0.125, 0.125, 0.127], ["Si", 0.375, 0.375, 0.127], ["Si", 0.125, 0.625, 0.127], ["Si", 0.375, 0.875, 0.127], ["Si", 0.625, 0.125, 0.127], ["Si", 0.875, 0.375, 0.127], ["Si", 0.625, 0.625, 0.127], ["Si", 0.875, 0.875, 0.127], ["Si", 0.9991, 0.9972, 0.0848], ["Si", 0.2506, 0.2531, 0.0848], ["Si", 0.0025, 0.496, 0.0835], ["Si", 0.2515, 0.7497, 0.0843], ["Si", 0.5032, 0.9955, 0.0846], ["Si", 0.7513, 0.2524, 0.0856], ["Si", 0.497, 0.5018, 0.0854], ["Si", 0.7539, 0.7507, 0.0829], ["Si", 0.1308, 0.3747, 0.0396], ["Si", 0.3766, 0.1243, 0.0451], ["Si", 0.1224, 0.8703, 0.0419], ["Si", 0.3788, 0.6271, 0.0416], ["Si", 0.6254, 0.3798, 0.0447], ["Si", 0.8791, 0.1299, 0.0444], ["Si", 0.6293, 0.8775, 0.0395], ["Si", 0.8789, 0.62, 0.0406], ["Si", 0.0219, 0.2293, 0.999], ["Si", 0.2297, 0.0219, 0.0052], ["Si", 0.0255, 0.7214, 0.9977], ["Si", 0.2414, 0.5178, 0.9971], ["Si", 0.5175, 0.2354, 0.0053], ["Si", 0.7344, 0.0328, 0.0008], ["Si", 0.5228, 0.7318, 0.9982], ["Si", 0.728, 0.517, 0.9994], ["O", 0.5995, 0.0881, 0.778], ["O", 0.9388, 0.5335, 0.4711], ["O", 0.959, 0.8294, 0.7481], ["O", 0.3142, 0.1771, 0.7927], ["Nb", 0.8391, 0.6773, 0.5988], ["Ca", 0.2796, 0.0191, 0.7466], ["O", 0.2308, 0.0418, 0.612], ["O", 0.1115, 0.9907, 0.7971], ["Nb", 0.1614, 0.7489, 0.6935], ["O", 0.9952, 0.2855, 0.8187], ["O", 0.2607, 0.278, 0.478], ["Nb", 0.3887, 0.0605, 0.5771], ["O", 0.7022, 0.4901, 0.8395], ["Nb", 0.7067, 0.1646, 0.7469], ["O", 0.6376, 0.6163, 0.4344], ["O", 0.4179, 0.8982, 0.7917], ["Nb", 0.6088, 0.4739, 0.5942], ["Ca", 0.1316, 0.833, 0.6001], ["Ca", 0.654, 0.8316, 0.5165], ["Nb", 0.8422, 0.3514, 0.8304], ["O", 0.4754, 0.7279, 0.5198], ["O", 0.4457, 0.5018, 0.8774], ["O", 0.466, 0.2924, 0.962], ["O", 0.8629, 0.0723, 0.7536], ["O", 0.6003, 0.2805, 0.7125], ["O", 0.8013, 0.5043, 0.6084], ["O", 0.938, 0.5134, 0.7712], ["O", 0.4684, 0.915, 0.5708], ["Nb", 0.5375, 0.4521, 0.7275], ["Ca", 0.7436, 0.4945, 0.489], ["O", 0.9289, 0.1681, 0.5606], ["O", 0.7414, 0.9995, 0.5427], ["O", 0.7822, 0.7826, 0.4631], ["O", 0.2876, 0.9683, 0.9619], ["O", 0.0765, 0.5976, 0.7037], ["O", 0.5044, 0.4539, 0.4689], ["O", 0.0031, 0.6713, 0.5984], ["Ca", 0.9019, 0.9116, 0.9134], ["O", 0.283, 0.0158, 0.531], ["O", 0.4437, 0.4873, 0.5787], ["O", 0.4817, 0.2572, 0.8759], ["O", 0.7825, 0.742, 0.8891], ["O", 0.9538, 0.4883, 0.8553], ["O", 0.1355, 0.6221, 0.9852], ["Ca", 0.6386, 0.6812, 0.6764], ["O", 0.9618, 0.2755, 0.9573], ["Nb", 0.3819, 0.3372, 0.9117], ["Ca", 0.6815, 0.1923, 0.5265], ["Ca", 0.7718, 0.2477, 0.9398], ["O", 0.1703, 0.1372, 0.7025], ["O", 0.9676, 0.757, 0.9532], ["O", 0.8687, 0.9078, 0.8352], ["O", 0.8022, 0.6885, 0.5425], ["O", 0.7679, 0.2927, 0.47], ["Nb", 0.9481, 0.9513, 0.785], ["O", 0.4872, 0.3982, 0.7945], ["O", 0.6291, 0.6267, 0.9899], ["O", 0.264, 0.7219, 0.649], ["Nb", 0.7013, 0.8238, 0.8477], ["Nb", 0.0778, 0.485, 0.8106], ["O", 0.3028, 0.483, 0.9519], ["O", 0.8148, 0.8564, 0.6163], ["O", 0.4679, 0.1108, 0.6353], ["O", 0.9959, 0.9281, 0.5568], ["Ca", 0.8902, 0.5851, 0.9159], ["O", 0.1452, 0.6333, 0.8129], ["O", 0.9464, 0.0739, 0.6407], ["Ca", 0.2325, 0.8163, 0.8145], ["Nb", 0.8668, 0.0151, 0.5807], ["Ca", 0.8987, 0.3137, 0.6162], ["Nb", 0.5299, 0.7904, 0.7676], ["O", 0.2456, 0.2486, 0.9084], ["O", 0.7086, 0.5176, 0.7238], ["O", 0.7874, 0.2551, 0.8706], ["O", 0.6048, 0.3545, 0.6369], ["O", 0.0808, 0.8855, 0.6702], ["O", 0.2337, 0.3986, 0.8341], ["O", 0.6145, 0.6493, 0.6079], ["Nb", 0.1147, 0.1145, 0.6495], ["O", 0.3108, 0.0222, 0.8643], ["O", 0.6235, 0.1236, 0.4447], ["O", 0.9276, 0.4032, 0.6854], ["O", 0.7261, 0.1574, 0.6098], ["O", 0.3659, 0.3759, 0.7266], ["O", 0.6309, 0.1441, 0.9906], ["Ca", 0.8714, 0.9094, 0.6835], ["O", 0.5381, 0.8227, 0.7132], ["O", 0.7586, 0.2993, 0.7801], ["O", 0.2278, 0.789, 0.8872], ["O", 0.0768, 0.0141, 0.8968], ["Ca", 0.0851, 0.0859, 0.5147], ["O", 0.2461, 0.8088, 0.7388], ["Nb", 0.3136, 0.3421, 0.7836], ["O", 0.7957, 0.0206, 0.9559], ["Ca", 0.1552, 0.3932, 0.6931], ["O", 0.4704, 0.1878, 0.5514], ["O", 0.4902, 0.9475, 0.4757], ["O", 0.2536, 0.7687, 0.5495], ["Ca", 0.4901, 0.0852, 0.838], ["O", 0.662, 0.3972, 0.5459], ["O", 0.2763, 0.807, 0.4611], ["Ca", 0.4021, 0.369, 0.5186], ["Nb", 0.5452, 0.5346, 0.831], ["O", 0.5089, 0.6083, 0.7698], ["O", 0.1059, 0.2769, 0.6345], ["O", 0.8456, 0.6808, 0.6794], ["Ca", 0.1475, 0.1736, 0.8505], ["O", 0.772, 0.4606, 0.9556], ["O", 0.4635, 0.7711, 0.9554], ["O", 0.4894, 0.5415, 0.685], ["O", 0.9974, 0.9469, 0.469], ["Ca", 0.9627, 0.7539, 0.496], ["Nb", 0.6132, 0.1824, 0.6513], ["Ca", 0.3577, 0.6548, 0.916], ["O", 0.1153, 0.6476, 0.4384], ["Ca", 0.4083, 0.6889, 0.592], ["O", 0.1259, 0.1216, 0.9912], ["Nb", 0.3575, 0.8448, 0.5114], ["Nb", 0.8905, 0.5421, 0.7137], ["O", 0.1181, 0.1248, 0.4405], ["Nb", 0.2283, 0.9493, 0.9065], ["O", 0.5535, 0.7109, 0.8406], ["O", 0.6304, 0.9557, 0.8688], ["O", 0.6999, 0.0796, 0.691], ["O", 0.691, 0.8244, 0.7845], ["O", 0.1556, 0.395, 0.762]]}, "structure_after_r2scan": {"lattice_angstrom": [[10.88, 0.0, 0.0], [0.0, 10.88, 0.0], [0.0, 0.0, 32.117]], "sites_fractional": [["Si", 0.0224, 0.0108, 0.4217], ["Si", 0.2221, 0.2355, 0.4293], ["Si", 0.0116, 0.5411, 0.4261], ["Si", 0.2263, 0.7372, 0.4168], ["Si", 0.5243, 0.0204, 0.4285], ["Si", 0.7288, 0.2327, 0.4232], ["Si", 0.5279, 0.5142, 0.4223], ["Si", 0.7308, 0.7344, 0.4179], ["Si", 0.1188, 0.3816, 0.3871], ["Si", 0.3736, 0.129, 0.3877], ["Si", 0.1258, 0.8796, 0.376], ["Si", 0.376, 0.6207, 0.3829], ["Si", 0.6259, 0.3723, 0.3788], ["Si", 0.8728, 0.1214, 0.3834], ["Si", 0.6188, 0.8802, 0.3812], ["Si", 0.8761, 0.6295, 0.3778], ["Si", 0.9984, 0.2526, 0.3412], ["Si", 0.258, 0.0064, 0.3389], ["Si", 0.9999, 0.7526, 0.3362], ["Si", 0.2478, 0.4965, 0.3405], ["Si", 0.4956, 0.2471, 0.3396], ["Si", 0.7504, 0.9994, 0.339], ["Si", 0.4964, 0.7504, 0.3393], ["Si", 0.7519, 0.4985, 0.3376], ["Si", 0.125, 0.125, 0.2964], ["Si", 0.375, 0.375, 0.2964], ["Si", 0.125, 0.625, 0.2964], ["Si", 0.375, 0.875, 0.2964], ["Si", 0.625, 0.125, 0.2964], ["Si", 0.875, 0.375, 0.2964], ["Si", 0.625, 0.625, 0.2964], ["Si", 0.875, 0.875, 0.2964], ["Si", 0.0, 0.0, 0.2541], ["Si", 0.25, 0.25, 0.2541], ["Si", 0.0, 0.5, 0.2541], ["Si", 0.25, 0.75, 0.2541], ["Si", 0.5, 0.0, 0.2541], ["Si", 0.75, 0.25, 0.2541], ["Si", 0.5, 0.5, 0.2541], ["Si", 0.75, 0.75, 0.2541], ["Si", 0.125, 0.375, 0.2117], ["Si", 0.375, 0.125, 0.2117], ["Si", 0.125, 0.875, 0.2117], ["Si", 0.375, 0.625, 0.2117], ["Si", 0.625, 0.375, 0.2117], ["Si", 0.875, 0.125, 0.2117], ["Si", 0.625, 0.875, 0.2117], ["Si", 0.875, 0.625, 0.2117], ["Si", 0.0, 0.25, 0.1694], ["Si", 0.25, 0.0, 0.1694], ["Si", 0.0, 0.75, 0.1694], ["Si", 0.25, 0.5, 0.1694], ["Si", 0.5, 0.25, 0.1694], ["Si", 0.75, 0.0, 0.1694], ["Si", 0.5, 0.75, 0.1694], ["Si", 0.75, 0.5, 0.1694], ["Si", 0.125, 0.125, 0.127], ["Si", 0.375, 0.375, 0.127], ["Si", 0.125, 0.625, 0.127], ["Si", 0.375, 0.875, 0.127], ["Si", 0.625, 0.125, 0.127], ["Si", 0.875, 0.375, 0.127], ["Si", 0.625, 0.625, 0.127], ["Si", 0.875, 0.875, 0.127], ["Si", 0.9991, 0.9971, 0.0845], ["Si", 0.2511, 0.2514, 0.0848], ["Si", 0.0019, 0.4963, 0.0837], ["Si", 0.2509, 0.7496, 0.084], ["Si", 0.5031, 0.9946, 0.0844], ["Si", 0.7513, 0.2518, 0.0855], ["Si", 0.4976, 0.501, 0.0856], ["Si", 0.7542, 0.7496, 0.0825], ["Si", 0.1287, 0.3727, 0.0402], ["Si", 0.3737, 0.1202, 0.0443], ["Si", 0.1202, 0.8682, 0.041], ["Si", 0.379, 0.6261, 0.0419], ["Si", 0.6225, 0.3767, 0.0443], ["Si", 0.8786, 0.1297, 0.0438], ["Si", 0.6272, 0.8741, 0.0391], ["Si", 0.878, 0.6173, 0.0397], ["Si", 0.0218, 0.2301, 0.9985], ["Si", 0.2255, 0.0199, 0.0041], ["Si", 0.0263, 0.7168, 0.9965], ["Si", 0.2415, 0.5145, 0.9995], ["Si", 0.5157, 0.2301, 0.0052], ["Si", 0.734, 0.0291, 0.0019], ["Si", 0.521, 0.7285, 0.9976], ["Si", 0.7243, 0.5138, 0.9994], ["O", 0.5708, 0.088, 0.7724], ["O", 0.9417, 0.5373, 0.4704], ["O", 0.9326, 0.8337, 0.7438], ["O", 0.2949, 0.177, 0.7891], ["Nb", 0.8417, 0.6865, 0.5976], ["Ca", 0.2618, 0.0142, 0.7456], ["O", 0.2368, 0.0494, 0.6083], ["O", 0.0935, 0.9813, 0.7939], ["Nb", 0.1613, 0.7477, 0.6876], ["O", 0.9762, 0.2877, 0.8146], ["O", 0.2515, 0.2742, 0.4768], ["Nb", 0.3944, 0.0648, 0.5727], ["O", 0.6794, 0.4781, 0.8419], ["Nb", 0.6885, 0.1661, 0.7459], ["O", 0.6387, 0.6179, 0.4327], ["O", 0.4022, 0.8911, 0.7915], ["Nb", 0.6144, 0.4776, 0.5899], ["Ca", 0.1366, 0.8423, 0.5953], ["Ca", 0.6576, 0.8385, 0.5145], ["Nb", 0.8224, 0.3448, 0.8314], ["O", 0.479, 0.7323, 0.5158], ["O", 0.4203, 0.5083, 0.8774], ["O", 0.4658, 0.2795, 0.9601], ["O", 0.8427, 0.0769, 0.7581], ["O", 0.5926, 0.2863, 0.7096], ["O", 0.8042, 0.5117, 0.6045], ["O", 0.9262, 0.5224, 0.7635], ["O", 0.4767, 0.921, 0.5663], ["Nb", 0.5231, 0.4557, 0.7255], ["Ca", 0.7462, 0.4956, 0.485], ["O", 0.9387, 0.1754, 0.5576], ["O", 0.7455, 0.0114, 0.5383], ["O", 0.7819, 0.7858, 0.4616], ["O", 0.2787, 0.966, 0.9594], ["O", 0.0674, 0.6019, 0.6961], ["O", 0.5106, 0.4512, 0.4672], ["O", 0.0058, 0.6818, 0.597], ["Ca", 0.8943, 0.9051, 0.9139], ["O", 0.2868, 0.0195, 0.5275], ["O", 0.4508, 0.4902, 0.5728], ["O", 0.4725, 0.2674, 0.8724], ["O", 0.7675, 0.7379, 0.89], ["O", 0.93, 0.489, 0.8502], ["O", 0.1422, 0.6225, 0.9831], ["Ca", 0.6254, 0.6861, 0.6735], ["O", 0.965, 0.2789, 0.9561], ["Nb", 0.3781, 0.3386, 0.9128], ["Ca", 0.6752, 0.1966, 0.5179], ["Ca", 0.7739, 0.2428, 0.943], ["O", 0.1721, 0.1386, 0.6979], ["O", 0.9685, 0.7488, 0.9511], ["O", 0.8593, 0.8956, 0.8355], ["O", 0.8046, 0.6993, 0.5415], ["O", 0.7747, 0.2967, 0.4659], ["Nb", 0.9282, 0.9463, 0.7842], ["O", 0.4644, 0.4005, 0.7932], ["O", 0.6283, 0.6247, 0.9882], ["O", 0.2685, 0.7246, 0.644], ["Nb", 0.6886, 0.8194, 0.8482], ["Nb", 0.0535, 0.4825, 0.8047], ["O", 0.3044, 0.4749, 0.9546], ["O", 0.8159, 0.8688, 0.6122], ["O", 0.4767, 0.1148, 0.6304], ["O", 0.9992, 0.936, 0.5533], ["Ca", 0.8794, 0.5803, 0.9162], ["O", 0.1291, 0.6266, 0.8097], ["O", 0.9537, 0.0782, 0.6369], ["Ca", 0.2158, 0.809, 0.8126], ["Nb", 0.8708, 0.0244, 0.5764], ["Ca", 0.9009, 0.3222, 0.6093], ["Nb", 0.5196, 0.7889, 0.7677], ["O", 0.2385, 0.2572, 0.9068], ["O", 0.6995, 0.5205, 0.7175], ["O", 0.7848, 0.2441, 0.8723], ["O", 0.6039, 0.3624, 0.6337], ["O", 0.0801, 0.8841, 0.6661], ["O", 0.2081, 0.3936, 0.8294], ["O", 0.6148, 0.6529, 0.6049], ["Nb", 0.1195, 0.1244, 0.6445], ["O", 0.297, 0.0338, 0.8631], ["O", 0.626, 0.1292, 0.4425], ["O", 0.9192, 0.4056, 0.6797], ["O", 0.7343, 0.1661, 0.6083], ["O", 0.3546, 0.3802, 0.7236], ["O", 0.6297, 0.139, 0.9908], ["Ca", 0.8703, 0.9181, 0.6787], ["O", 0.5287, 0.8232, 0.7134], ["O", 0.7309, 0.2995, 0.7817], ["O", 0.2177, 0.7942, 0.8843], ["O", 0.0638, 0.017, 0.8951], ["Ca", 0.0914, 0.0951, 0.5092], ["O", 0.236, 0.8038, 0.7354], ["Nb", 0.2945, 0.3416, 0.7807], ["O", 0.7944, 0.0172, 0.9563], ["Ca", 0.1525, 0.4041, 0.6878], ["O", 0.4705, 0.1938, 0.5463], ["O", 0.4931, 0.9546, 0.4735], ["O", 0.2578, 0.7752, 0.5458], ["Ca", 0.4789, 0.0887, 0.8373], ["O", 0.6761, 0.3977, 0.5438], ["O", 0.279, 0.8117, 0.4577], ["Ca", 0.3932, 0.3729, 0.514], ["Nb", 0.5251, 0.5292, 0.832], ["O", 0.5024, 0.6055, 0.7678], ["O", 0.1102, 0.2868, 0.6296], ["O", 0.8335, 0.6851, 0.6717], ["Ca", 0.1336, 0.1817, 0.8508], ["O", 0.7657, 0.4551, 0.9551], ["O", 0.4601, 0.7658, 0.9544], ["O", 0.4764, 0.5456, 0.683], ["O", 0.999, 0.9497, 0.4668], ["Ca", 0.964, 0.7575, 0.4926], ["Nb", 0.617, 0.1906, 0.6483], ["Ca", 0.3304, 0.658, 0.9216], ["O", 0.117, 0.65, 0.4373], ["Ca", 0.4107, 0.6902, 0.5859], ["O", 0.1231, 0.1202, 0.9892], ["Nb", 0.3619, 0.8504, 0.5069], ["Nb", 0.8772, 0.5449, 0.7064], ["O", 0.1175, 0.1246, 0.4362], ["Nb", 0.2163, 0.9539, 0.9045], ["O", 0.543, 0.7056, 0.8378], ["O", 0.6176, 0.9543, 0.867], ["O", 0.702, 0.0891, 0.6893], ["O", 0.6794, 0.8272, 0.7848], ["O", 0.1396, 0.3962, 0.7564]]}, "definitions": "The barrier for holes is the channel's valence edge less the insulator's, and that for electrons is the insulator's conduction edge less the channel's. By our own rule, the glass's valence edge passes over one filled level for every 20 anions, which in oxides usually puts it 0.2 to 0.7 eV under the highest, and with nitrogen can put it further. Its conduction edge passes over up to as many empty levels that are spread over fewer than ten atoms.", "run_times": ["r²SCAN and HSE06 on the channel's crystal in our DFT code (8 atoms): 26 s on 16 vCPUs (Intel Xeon).", "melt, quench and vibrations of the glass with PET-MAD, 6 runs (99 atoms): 1,328 to 2,521 s each on 4 vCPUs (AMD EPYC, Intel Xeon).", "r²SCAN relaxation of the glass in our DFT code, 6 runs (99 atoms): 115 to 807 s each on 16 vCPUs (AMD EPYC, Intel Xeon).", "levels of the glass in our DFT code, once with HSE06 and twice with dielectric-dependent PBE0, 6 runs (99 atoms): 326 to 483 s each on 16 vCPUs (AMD EPYC, Intel Xeon).", "melt and quench of the insulator on the channel with PET-MAD, 10 runs (214 atoms): 561 to 1,472 s each on 16 vCPUs (AMD EPYC, Intel Xeon).", "r²SCAN relaxation of the stack in our DFT code, 10 runs (214 atoms): 113 to 290 s each on 16 vCPUs (AMD EPYC, Intel Xeon)."]}